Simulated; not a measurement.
{"formula": "BaNiF4", "space_group": "Cmc2_1", "property": "relaxed structure and ground state", "method": {"name": "PBE0", "program": "dft", "in_general": "The crystal is relaxed with density functional theory in a plane-wave PAW code, using PBE0, a hybrid functional with a quarter of exact exchange, with spin. DFT starts from a learned potential's guess (PET-MAD or PET-OMat) where that lies near the starting structure, and from the starting structure too where the guess goes far. A few collinear magnetic orders are tried wherever a moment survives, and the relaxation keeps the starting symmetry unless such an order lowers it. All this is at 0 K, for perfectly ordered crystals, without zero-point energy, spin–orbit coupling, a Hubbard U or long-range dispersion forces. Here r²SCAN relaxes each crystal first and searches its magnetic orders. PBE0 then relaxes it again on a coarser k-mesh, and its energy is corrected to the usual mesh by the change that r²SCAN shows between the two. In HSE06, where we tested it, that leaves an error of about 2 meV per atom in an insulator, and up to 20 in a metal. Where both functionals give a crystal no moments and a gap of over 0.15 eV, and r²SCAN shows that the coarser mesh displaces its structure, that is corrected in the same way.", "caveats": ["Elemental Ni's magnetic order and energy are in doubt, since its d orbitals have several states. In our tests in HSE06, a ferromagnet of lower symmetry lay 0.05 eV per atom below the cubic one that was compared."]}, "notes": ["Elemental Ni's magnetic order and energy are in doubt, since its d orbitals have several states. In our tests in HSE06, a ferromagnet of lower symmetry lay 0.05 eV per atom below the cubic one that was compared."], "values": {"volume_Å3_per_atom": 14.84, "density_g_per_cm3": 5.07, "formation_energy_eV_per_atom": -3.291, "band_gap_eV": 7.04, "least_direct_gap_eV": 7.04, "magnetic_order": "antiferromagnetic", "net_spin_moment_μB_per_formula_unit": 0.0, "largest_atomic_spin_moment_μB": 1.74}, "structure": {"cell": {"a": 4.152, "b": 14.685, "c": 5.842}, "sites": [["Ba", "4a", 0, 0.1478, 0], ["Ni", "4a", 0, 0.4139, 0.0431], ["F", "4a", 0, 0.0808, 0.5522], ["F", "4a", 0, 0.3024, 0.235], ["F", "4a", 0, 0.337, 0.7686], ["F", "4a", 0, 0.4726, 0.3596]], "relaxed_in": "PBE0", "starting_structure": "a measured one from the Crystallography Open Database", "before_relaxation": {"space_group": "Cmc2_1", "cell": {"a": 4.159, "b": 14.492, "c": 5.808}, "sites": [["Ba", "4a", 0, 0.1458, 0], ["Ni", "4a", 0, 0.4122, 0.0363], ["F", "4a", 0, 0.0798, 0.5411], ["F", "4a", 0, 0.302, 0.2384], ["F", "4a", 0, 0.3329, 0.7665], ["F", "4a", 0, 0.4757, 0.3497]]}}, "measured": ["Measured at an unlisted temperature: a = 4.159 Å, b = 14.492 Å and c = 5.808 Å (Kim et al., Journal of the American Chemical Society, 2010; COD 4103705). The relaxed volume is 1.8% larger. In the measured cell, the relaxed fractional coordinates put every atom within 0.07 Å of its measured place."], "notes_on_the_results": {"notes": ["Relaxed BaNiF₄: space group Cmc2_1, 12 atoms in the primitive cell, 14.84 Å³ per atom, 5.07 g/cm³", "Neighbours: Ba has 11 F at 2.61 to 3.37 Å [2 more F at 3.92 Å]. Ni has 6 F at 1.96 to 2.08 Å [NiF₆ octahedron, angles 81 to 98°]. F1 has 2 Ni at 2.08 Å (175° apart) and 3 Ba (1 at 2.80 and 2 at 3.37 Å). F2 has 1 Ni at 1.98 Å and 3 Ba (1 at 2.65 and 2 at 2.69 Å). F3 has 1 Ni at 1.96 Å and 3 Ba (2 at 2.61 and 1 at 3.09 Å). F4 has 2 Ni at 1.98 and 2.04 Å (148° apart) and 2 Ba at 2.85 Å. The shortest Ba–Ni distance is 3.50 Å and Ni–Ni 3.86 Å.", "Formation energy: −3.291 eV per atom, from bcc Ba (space group Im-3m), fcc Ni (space group Fm-3m, antiferromagnetic in the lowest state that our search found in PBE0, unlike the real metal) and F₂ molecules.", "Magnetism: antiferromagnetic, with no net moment. Spins are opposed in all of the Ni–Ni pairs at 3.86 Å and in all at 4.15 Å. The spins form alternating (112) layers, 2.4 Å apart. The pairs that F bridges at over 140° are Ni–F–Ni at 3.86 Å (148°) and 4.15 Å (175°), all opposed. The moments within atomic spheres, whose radii are about 0.4 of each atom's shortest bond and so grow with it, are Ni ±1.74, F2 ±0.03, F3 ±0.03 μB. r²SCAN searched the magnetic orders from nine collinear starts, and its best with opposed spins was then relaxed in PBE0, as were parallel spins. In PBE0 it lies 27 meV per Ni below them. In r²SCAN itself, the best order with opposed spins lies 49 meV per Ni below parallel spins.", "r²SCAN had relaxed the crystal to 14.46 Å³ per atom.", "Band gap (PBE0): 7.04 eV, direct. That is in the zone of the magnetic cell, which is twice as large as the crystal's primitive cell and folds its bands. On this structure r²SCAN's gap is 3.28 eV, and direct."]}, "run_times": {"this_calculation": ["r²SCAN single point, 15 runs: from 9 s (12 atoms, 36 k-points, spin-polarised, light settings) to 59 s (12 atoms, 216 k-points, spin-polarised) on 4 vCPUs, summing to 5.1 min.", "r²SCAN single point, 3 runs (24 atoms, spin-polarised): from 9 s (18 k-points, light settings) to 39 s (120 k-points) on 16 vCPUs, summing to 73 s.", "r²SCAN relaxation (12 atoms, 48 k-points, spin-polarised, 6 steps): 25 s on 4 vCPUs (AMD EPYC).", "r²SCAN relaxation (24 atoms, 24 k-points, spin-polarised, 5 steps): 12 s on 16 vCPUs (Intel Xeon).", "PBE0 single point, 2 runs (spin-polarised): 29 s (12 atoms, 36 k-points) and 56 s (24 atoms, 18 k-points) on 16 vCPUs.", "PBEsol+U single point, 2 runs (spin-polarised): 9 s (24 atoms, 8 k-points) and 9 s (12 atoms, 36 k-points) on 4 vCPUs (AMD EPYC).", "PBE0 single point, 2 runs (spin-polarised): 2.9 min (12 atoms, 36 k-points) and 5.9 min (24 atoms, 18 k-points) on 16 vCPUs (Intel Xeon).", "PBE0 relaxation, 2 runs (spin-polarised, 6 steps): 81 s (12 atoms, 36 k-points) and 6.1 min (24 atoms, 18 k-points) on 16 vCPUs (AMD EPYC).", "r²SCAN single point with band energies, 2 runs (24 atoms, 120 k-points, spin-polarised): 54 s (bands at 85 k-points) and 2.8 min (bands at 25 k-points) on 16 vCPUs.", "PBE0 single point with band energies (24 atoms, 18 k-points, bands at 3 k-points, spin-polarised): 83 s on 16 vCPUs (Intel Xeon).", "Together these used 6.8 vCPU-hours."]}}